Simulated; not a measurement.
{"material": "amorphous SiO₂/largely crystalline HfO₂ with an oxide layer of 50% Ba and 50% Mg", "family": "dipole layers between amorphous silica and largely crystalline hafnia", "design": {"dopant": "Ba", "codopant": "Mg", "share": 50}, "added_cations_1e14_per_cm2": {"Ba": 3.63, "Mg": 3.63}, "method": "Learned potentials made this structure. NEP89 quenched the two films, and PET-MAD relaxed them, and then, with every mass set to 25 u, melted the middle of the stack at 5000 K, held it at 3200 K for 4.5 ps, cooled it to 1400 K in 9 ps and then to 100 K, and relaxed it. r²SCAN at 500 eV (PAW, Γ point, dipole correction) then relaxed it for up to 12 steps, towards 0.12 eV/Å. Atoms tagged 0 stayed where the potentials put them, and those tagged 2 moved as one body. The undoped stacks' and crystalline oxides' values were calculated beforehand in the DFT code, with the same PAW files. A threshold shift is the vacuum step of a blank, which is the same stack with a layer of HfO₂, less this stack's.", "check_against_measurements": "This method missed its check: for six elements, differences between mean shifts were 0.32 V off, where 0.25 was allowed and predicting no change gives 0.44. That supports a large change's direction, and not its size. The other quantities are unchecked. No measured shift was compared for Ba.", "limits": "There is no silicon channel, gate metal or fixed charge, and the layer was put at the interface by hand. The potentials have no explicit long-range electrostatics. PET-MAD's energies favour large dipoles more than r²SCAN's do, so it probably exaggerates differences between layers. The slab's free faces can set its gap. The melt's height is fixed by an assumed volume for each oxide, which the added thickness mostly repeats.", "note": "This is one small glass. Its step scatters from glass to glass by 0.6 to 1.2 V, depending on the layer, so only the mean of many is a prediction. A state's shares are as the DFT code divides it among the atoms, and another division would give other shares.", "zero_of_the_shifts": "The blank only adds HfO₂ to HfO₂, which should shift nothing, yet its vacuum step lies 0.26 ± 0.05 V from that of the stack with no layer, for an unknown cause. So the zero of these shifts is unsure by about that much, and those from the blank were mostly more negative than the measured ones.", "threshold_shift_of_all_cells_V": {"mean": -0.983, "standard_error": 0.074, "cells": 128, "mean_from_the_stack_with_no_layer": -0.718}, "r2SCAN": {"vacuum_step_hafnia_less_silica_eV": 0.347, "slab_gap_eV": 3.746, "highest_filled_state_shares": {"Si": 0.0, "O": 0.95, "Hf": 0.04, "Mg": 0.01, "Ba": 0.01}, "lowest_empty_state_shares": {"Si": 0.25, "O": 0.69, "Hf": 0.0, "Mg": 0.02, "Ba": 0.04}, "threshold_shift_V": -1.614, "largest_force_left_eV_per_angstrom": 0.119, "dopants": {"Ba": {"effective_coordination_number": 4.8, "oxygen_bond_angstrom": 2.709, "share_of_its_oxygens_on_Si": 0.58, "share_of_its_oxygens_on_Hf": 0.53}, "Mg": {"effective_coordination_number": 4.1, "oxygen_bond_angstrom": 2.027, "share_of_its_oxygens_on_Si": 0.38, "share_of_its_oxygens_on_Hf": 0.62}}, "Si_O_Si_bridges": 43, "oxygens_on_one_Si": 10, "O_O_bonds": 0}, "structure_from_the_learned_potentials": {"cell_angstrom": [10.5, 10.5, 29.0], "elements": "Si O Si O O O O O O Si O O Si O O O Si O O O Si O O O Si O O O O O Si O Si Si Si Si Si Si O O O O O Si Si O O O Si O O Si O Si Si O O Si O Si O O O O Si O O O O O Si O O O O Hf O O O O Hf O O Hf O Hf Hf O O O O O Hf O Hf O Hf O Hf Hf Hf O Hf O Hf O Hf O Hf O O Hf O O Hf O Hf O O O O O O Hf Hf Hf Hf O O O O Hf O O O O O O O O O Hf O O Mg O Mg Mg O O O Mg O Ba O Ba Ba O Ba O", "tags": "1101011001111011100000001111101011110001110010010010100110011011100100011222211212221212111121121112121222112221121122111211122112222222111122121111111111111111", "positions_angstrom": [[9.072, 4.29, 12.642], [2.844, 1.681, 12.418], [9.562, 9.841, 6.552], [6.803, 9.283, 13.423], [8.583, 8.67, 5.944], [8.908, 4.896, 14.077], [1.021, 6.182, 14.151], [3.155, 3.699, 8.108], [9.185, 4.072, 5.848], [2.767, 6.791, 10.854], [2.533, 8.114, 10.01], [6.896, 6.887, 12.598], [6.512, 8.006, 9.611], [2.905, 9.26, 7.84], [3.222, 0.053, 10.224], [6.411, 2.978, 10.528], [3.514, 9.241, 9.328], [1.441, 1.63, 7.543], [7.373, 2.01, 6.027], [2.531, 6.176, 7.557], [7.741, 3.559, 6.479], [5.068, 5.57, 7.837], [2.299, 7.861, 5.617], [6.284, 1.317, 8.299], [3.01, 0.165, 11.908], [1.339, 2.905, 9.812], [8.464, 2.753, 12.577], [3.77, 6.933, 12.124], [5.29, 9.917, 17.914], [8.574, 0.166, 7.569], [5.343, 4.782, 15.468], [7.752, 3.458, 8.134], [5.684, 10.46, 13.351], [7.168, 2.36, 9.208], [4.256, 5.527, 12.814], [7.348, 2.078, 11.587], [7.122, 0.737, 7.042], [2.515, 6.272, 5.94], [0.587, 4.054, 7.563], [1.793, 9.737, 12.377], [6.467, 1.2, 12.598], [3.378, 5.59, 9.955], [2.121, 0.061, 5.639], [1.067, 1.28, 5.974], [6.754, 5.731, 11.484], [4.037, 5.784, 5.463], [10.129, 0.573, 5.64], [9.191, 8.332, 12.654], [3.575, 5.255, 8.392], [0.416, 9.106, 7.064], [5.388, 3.289, 14.889], [7.108, 8.424, 6.643], [5.447, 4.862, 11.944], [5.492, 5.781, 6.277], [1.964, 9.177, 6.514], [7.342, 8.771, 10.801], [4.426, 10.033, 12.453], [1.657, 3.068, 8.279], [7.347, 8.009, 8.203], [1.256, 5.479, 12.784], [6.418, 6.451, 10.07], [6.373, 9.893, 6.484], [1.296, 6.429, 11.445], [2.77, 4.652, 12.732], [7.637, 8.318, 12.415], [0.985, 2.749, 5.265], [1.237, 5.369, 5.392], [8.154, 1.462, 10.254], [6.233, 7.219, 6.011], [6.572, 4.59, 5.951], [0.334, 4.105, 5.962], [5.046, 8.688, 9.364], [5.245, 0.088, 14.895], [2.315, 8.262, 21.914], [0.552, 3.328, 23.73], [4.064, 7.148, 22.201], [5.809, 5.741, 21.715], [4.386, 7.877, 16.244], [9.932, 10.134, 18.443], [7.568, 0.521, 23.666], [5.83, 8.695, 19.661], [4.06, 3.332, 23.728], [0.558, 0.519, 23.672], [4.057, 1.897, 22.203], [7.587, 2.329, 20.132], [0.564, 7.145, 22.208], [9.288, 3.513, 19.587], [7.555, 3.331, 23.725], [5.757, 2.161, 18.174], [2.287, 7.836, 18.002], [0.576, 7.859, 20.039], [0.566, 2.363, 19.976], [9.306, 4.481, 23.303], [7.526, 7.582, 20.24], [5.836, 3.54, 19.627], [2.302, 0.484, 21.718], [9.093, 8.914, 19.864], [9.083, 7.625, 18.349], [6.054, 9.135, 16.214], [2.305, 4.48, 23.303], [2.438, 8.831, 19.744], [5.807, 3.012, 21.908], [0.449, 6.654, 18.025], [4.056, 5.772, 23.669], [0.553, 1.894, 22.201], [4.07, 8.58, 23.729], [7.683, 6.24, 17.555], [9.526, 5.538, 16.955], [5.808, 4.482, 23.297], [7.563, 8.581, 23.727], [5.814, 8.264, 21.906], [3.933, 6.538, 17.815], [9.279, 2.356, 17.961], [9.306, 5.741, 21.722], [2.255, 3.972, 19.365], [7.656, 10.49, 16.607], [9.316, 9.733, 23.298], [9.317, 8.262, 21.914], [4.09, 2.297, 20.161], [2.222, 10.49, 18.588], [5.922, 7.214, 18.228], [0.568, 8.577, 23.735], [0.146, 7.824, 16.268], [4.069, 0.926, 18.715], [0.63, 1.202, 17.988], [7.559, 1.897, 22.197], [5.816, 9.73, 23.298], [7.504, 4.664, 18.98], [3.975, 7.452, 19.971], [5.811, 0.488, 21.715], [7.554, 5.773, 23.675], [7.563, 7.148, 22.202], [4.06, 0.521, 23.671], [2.305, 3.009, 21.918], [9.312, 0.487, 21.711], [2.3, 5.736, 21.719], [7.615, 7.814, 16.133], [0.258, 4.897, 19.41], [4.218, 4.744, 19.294], [4.194, 4.953, 16.576], [0.558, 5.77, 23.68], [2.315, 9.73, 23.303], [4.174, 9.947, 20.106], [9.306, 3.015, 21.909], [9.12, 9.074, 16.785], [6.779, 5.139, 16.119], [1.971, 3.072, 11.518], [7.577, 1.006, 18.384], [2.503, 2.492, 18.018], [1.008, 1.009, 16.113], [8.208, 4.988, 11.43], [9.777, 6.363, 15.133], [2.106, 5.375, 17.922], [2.888, 2.679, 15.325], [0.245, 4.225, 12.341], [10.464, 9.283, 10.785], [2.162, 8.774, 15.092], [7.414, 9.974, 19.57], [7.818, 2.624, 15.546], [4.752, 5.79, 14.282]]}, "structure_after_r2SCAN": {"cell_angstrom": [10.5, 10.5, 29.0], "elements": "Si O Si O O O O O O Si O O Si O O O Si O O O Si O O O Si O O O O O Si O Si Si Si Si Si Si O O O O O Si Si O O O Si O O Si O Si Si O O Si O Si O O O O Si O O O O O Si O O O O Hf O O O O Hf O O Hf O Hf Hf O O O O O Hf O Hf O Hf O Hf Hf Hf O Hf O Hf O Hf O Hf O O Hf O O Hf O Hf O O O O O O Hf Hf Hf Hf O O O O Hf O O O O O O O O O Hf O O Mg O Mg Mg O O O Mg O Ba O Ba Ba O Ba O", "tags": "1101011001111011100000001111101011110001110010010010100110011011100100011222211212221212111121121112121222112221121122111211122112222222111122121111111111111111", "positions_angstrom": [[9.143, 4.432, 12.665], [3.091, 1.865, 12.176], [9.562, 9.841, 6.552], [7.05, 9.68, 13.215], [8.583, 8.67, 5.944], [8.929, 5.009, 14.111], [1.016, 6.149, 14.305], [3.155, 3.699, 8.108], [9.185, 4.072, 5.848], [2.812, 6.843, 10.869], [2.566, 8.146, 10.0], [7.048, 7.167, 12.628], [6.534, 8.074, 9.615], [2.905, 9.26, 7.84], [3.213, 0.108, 10.12], [6.409, 3.125, 10.49], [3.539, 9.264, 9.311], [1.441, 1.63, 7.543], [7.373, 2.01, 6.027], [2.531, 6.176, 7.557], [7.741, 3.559, 6.479], [5.068, 5.57, 7.837], [2.299, 7.861, 5.617], [6.284, 1.317, 8.299], [3.174, 0.324, 11.811], [1.332, 2.921, 9.814], [8.52, 2.914, 12.519], [3.933, 7.023, 12.009], [4.867, 10.507, 17.936], [8.574, 0.166, 7.569], [5.12, 5.162, 15.589], [7.752, 3.458, 8.134], [5.754, 10.641, 13.24], [7.134, 2.392, 9.215], [4.323, 5.702, 12.892], [7.338, 2.27, 11.597], [7.122, 0.737, 7.042], [2.515, 6.272, 5.94], [0.587, 4.054, 7.563], [1.957, 9.97, 12.415], [6.413, 1.559, 12.691], [3.312, 5.584, 9.953], [2.121, 0.061, 5.639], [1.067, 1.28, 5.974], [6.851, 5.94, 11.604], [4.037, 5.784, 5.463], [10.129, 0.573, 5.64], [9.351, 8.585, 12.483], [3.575, 5.255, 8.392], [0.416, 9.106, 7.064], [4.901, 3.674, 15.061], [7.108, 8.424, 6.643], [5.623, 5.023, 12.186], [5.492, 5.781, 6.277], [1.964, 9.177, 6.514], [7.407, 8.912, 10.692], [4.635, 10.173, 12.191], [1.657, 3.068, 8.279], [7.347, 8.009, 8.203], [1.309, 5.602, 12.87], [6.415, 6.551, 10.16], [6.373, 9.893, 6.484], [1.369, 6.589, 11.574], [2.84, 4.829, 12.774], [7.787, 8.582, 12.301], [0.985, 2.749, 5.265], [1.237, 5.369, 5.392], [8.101, 1.531, 10.293], [6.233, 7.219, 6.011], [6.572, 4.59, 5.951], [0.334, 4.105, 5.962], [5.07, 8.732, 9.313], [5.181, 0.175, 14.728], [1.895, 8.884, 21.91], [0.132, 3.951, 23.725], [3.644, 7.771, 22.197], [5.39, 6.364, 21.711], [3.909, 8.399, 16.287], [9.596, 10.611, 18.406], [7.148, 1.144, 23.662], [5.441, 9.319, 19.677], [3.64, 3.955, 23.723], [0.138, 1.142, 23.668], [3.638, 2.52, 22.198], [7.174, 2.938, 20.136], [0.144, 7.768, 22.203], [8.866, 4.083, 19.585], [7.136, 3.954, 23.721], [5.341, 2.731, 18.219], [1.856, 8.36, 18.044], [0.168, 8.423, 20.051], [0.129, 2.924, 19.979], [8.886, 5.103, 23.298], [7.109, 8.166, 20.222], [5.419, 4.126, 19.651], [1.882, 1.107, 21.713], [8.692, 9.442, 19.834], [8.708, 8.122, 18.319], [5.686, 9.509, 16.348], [1.886, 5.103, 23.298], [2.024, 9.423, 19.744], [5.388, 3.635, 21.903], [0.093, 7.161, 18.077], [3.636, 6.394, 23.664], [0.134, 2.517, 22.196], [3.65, 9.203, 23.725], [7.35, 6.704, 17.498], [9.21, 5.977, 17.015], [5.389, 5.104, 23.292], [7.144, 9.203, 23.723], [5.394, 8.887, 21.902], [3.558, 7.123, 17.886], [8.835, 2.875, 17.989], [8.887, 6.363, 21.718], [1.866, 4.53, 19.464], [7.282, 10.911, 16.676], [8.897, 10.356, 23.294], [8.897, 8.885, 21.91], [3.651, 2.908, 20.164], [1.825, 11.026, 18.521], [5.595, 7.879, 18.155], [0.149, 9.2, 23.73], [-0.185, 8.213, 16.186], [3.645, 1.512, 18.732], [0.188, 1.759, 18.02], [7.139, 2.519, 22.192], [5.397, 10.353, 23.293], [7.088, 5.25, 19.006], [3.596, 8.064, 19.94], [5.391, 1.111, 21.711], [7.135, 6.396, 23.67], [7.144, 7.77, 22.198], [3.64, 1.144, 23.667], [1.885, 3.631, 21.913], [8.892, 1.11, 21.707], [1.88, 6.359, 21.715], [7.23, 8.232, 16.089], [-0.089, 5.464, 19.457], [3.787, 5.35, 19.388], [4.095, 5.534, 16.763], [0.138, 6.392, 23.675], [1.895, 10.353, 23.299], [3.74, 10.554, 20.128], [8.886, 3.638, 21.905], [8.755, 9.486, 16.738], [6.632, 5.419, 16.084], [2.107, 3.26, 11.467], [7.134, 1.58, 18.398], [2.071, 3.05, 18.112], [0.549, 1.711, 16.136], [8.297, 5.194, 11.481], [9.702, 6.555, 15.16], [1.752, 5.851, 17.848], [2.203, 3.842, 15.706], [0.311, 4.359, 12.37], [10.66, 9.674, 10.749], [1.807, 9.548, 15.306], [7.042, 10.565, 19.59], [7.401, 2.847, 15.429], [4.642, 6.176, 14.36]]}, "run_times": ["melt and quench of 2 cells with the learned potential PET-MAD, 64 runs (160 atoms): 2,010 to 4,848 s each on 4 vCPUs (AMD EPYC, Intel Xeon).", "r²SCAN relaxation, 128 runs (160 atoms): 110 to 1,041 s each on 16 vCPUs (AMD EPYC, Intel Xeon).", "HSE06 single point, 4 runs (160 atoms): 398 to 559 s each on 16 vCPUs (AMD EPYC)."]}